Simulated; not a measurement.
{"formula": "ScCoSi", "space_group": "Pnma", "property": "surface energy and work function", "of": {"face": "(1 0 1)", "termination": "ScSi, with Sc at 0.10 Å beneath it as cut"}, "method": {"name": "r²SCAN on a slab", "program": "dft", "known_error": "In our r²SCAN tests on four faces of Fe and Ni, work functions were 0.25 to 1.0 eV too low, and Fe's mean surface energy matched measurement; other magnets' are untested."}, "notes": ["Those differ slightly, which adds to the error of any difference between the runs, and can by itself fail a check.", "The slab was started in the crystal's magnetic order, and no other was tried at the face.", "The surface stress is rough: in our test on one face of a metal, it went from 0.8 to 1.9 N/m with the mesh and the thickness.", "The moments are sizes, for each element's outermost atoms, however deep those lie. Each is within a sphere whose radius is about 0.4 of its atom's shortest bond, so a change in that bond at the face changes the value by that alone.", "The cut breaks 16.1 Sc–Co (2.78 to 3.20 Å), 16.1 Sc–Sc (3.31 to 3.33 Å), 16.1 Sc–Si (2.76 to 2.86 Å) and 5.4 Co–Si (2.43 Å) bonds per nm², for the two new faces together.", "The slab is bare and stoichiometric. A learned potential (PET-OMat) chose its cut and starting positions, from which r²SCAN relaxed it. A reconstruction may have been missed, and no other thickness was tried."], "caution": "The crystal's structure or ground state is in some doubt; see the notes after the results.", "structure": {"cell": {"a": 6.445, "b": 3.979, "c": 6.789}, "sites": [["Sc", "4c", 0.0106, 0.25, 0.1958], ["Co", "4c", 0.3491, 0.25, 0.9408], ["Si", "4c", 0.2048, 0.25, 0.6105]], "relaxed_in": "r²SCAN", "starting_structure": "a calculated one from the Materials Project", "slab": {"atoms": 72, "thickness_A": 14.0, "surface_cell": {"a": 7.96, "b": 9.36, "gamma": 89.9}}}, "values": {"surface_energy_J_per_m2": 1.58, "work_function_eV": 3.35, "tensile_surface_stress_averaged_over_directions_N_per_m": 0.9, "outer_atoms_move_out_from_slab_middle_A": {"Sc": -0.07, "Si": -0.09}, "moment_within_spheres_of_topmost_atoms_μB": {"Co": 0.8}, "their_moment_within_spheres_in_the_crystal_μB": {"Co": 0.59}}, "ground_state": {"method": "r²SCAN", "program": "dft", "energy_above_hull_meV_per_atom": 0, "magnetic_order": "antiferromagnetic"}, "notes_on_the_results": {"notes": ["The remaining notes are on the crystal's structure and ground state.", "DFT often gives a metal weak moments that the real one lacks, so this one's may not be real."]}, "run_times": {"this_property": ["The learned potential PET-OMat, first guess at the structure, which DFT may not use (24 atoms): 9 s on 4 vCPUs (Intel Xeon).", "The learned potential PET-OMat, screening and relaxations of candidate slabs, 4 runs: from 76 s (at most 131 atoms, 2 faces) to 3.9 min (at most 96 atoms, 11 faces) on 16 vCPUs (AMD EPYC), summing to 9.0 min.", "r²SCAN relaxation in a fixed cell (72 atoms, 20 k-points, spin-polarised, cell with vacuum, 5 steps): 2.5 min on 16 vCPUs (AMD EPYC).", "r²SCAN single point (72 atoms, 42 k-points, spin-polarised, cell with vacuum): 23 min on 32 vCPUs (Intel Xeon).", "r²SCAN single point (24 atoms, 588 k-points, spin-polarised): 3.0 min on 16 vCPUs (Intel Xeon).", "r²SCAN relaxation in a fixed cell, 2 runs (48 atoms, 30 k-points, spin-polarised, cell with vacuum, 5 steps): 2.8 to 3.1 min each on 16 vCPUs (AMD EPYC).", "r²SCAN single point, 4 runs (spin-polarised): from 1.7 min (24 atoms, 616 k-points) to 5.4 min (48 atoms, 56 k-points, cell with vacuum) on 16 vCPUs (AMD EPYC), summing to 14 min.", "Together these used 21 vCPU-hours.", "These runs were for 3 cuts of its faces together."]}}